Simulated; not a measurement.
{"formula": "CaLa2S4", "space_group": "I-42d", "property": "large polarons", "method": {"name": "r²SCAN, by Fröhlich's model and Feynman's solution of it, from the band masses, the Born charges and the vibrations at Γ", "program": "dft", "known_error": "In our tests on six simple semiconductors and halides, the electrons' coupling lay within 20% of the value that follows from measurements in five (listed by Devreese, arXiv:cond-mat/0004497) and was half of it in CuCl (whose measured phonon we took from memory), and holes, edges of d or f bands and compounds of Pb, Bi or Po weren't tested."}, "notes": ["Masses are in electron masses, at the polar phonons' energy from each band edge, and α is the Fröhlich coupling. The model leaves out short-range forces, which can trap a carrier whatever its α.", "Here k is in the reciprocal vectors of the cell that is given.", "The remaining notes are on the crystal's structure and ground state.", "The gap in r²SCAN is typically 20 to 30% too narrow, by our tests."], "values": {"electron_frohlich_coupling": 1.71, "electron_polaron_binding_meV": 63, "electron_polaron_mass_m_e": 0.98, "hole_frohlich_coupling": 1.96, "hole_polaron_binding_meV": 72, "hole_polaron_mass_m_e": 1.3, "mean_longitudinal_polar_phonon_meV": 36}, "structure": {"cell": {"a": 8.686, "c": 8.749}, "sites": [["Ca", "4a", 0, 0, 0], ["La", "8d", 0.3689, 0.25, 0.125], ["S", "16e", 0.0721, 0.181, 0.3041]], "relaxed_in": "r²SCAN", "starting_structure": "a calculated one from the Materials Project"}, "ground_state": {"method": "r²SCAN", "program": "dft", "energy_above_hull_meV_per_atom": 14, "magnetic_order": "none"}, "notes_on_the_results": {"notes": ["ε∞ is 6.63 and ε₀ is 21.0, and 1/ε∞ − 1/ε₀, as a mean over directions, is 0.103. The longitudinal polar modes that screen most lie at about 37 meV.", "Electrons, at Γ: the conductivity mass is 0.71, and α uses ⟨√m⟩² = 0.71. Summed over the polar modes, α is 1.71, and with a mean phonon of 36 meV the length √(ħ/2mω) is 12.2 Å. The polaron is bound by 62.6 meV, and its mass is 0.98.", "Holes, at the zone-boundary point k = (0, 0, 1): the conductivity mass is 0.91, and α uses ⟨√m⟩² = 0.93, over 2 bands. Summed over the polar modes, α is 1.96, and with a mean phonon of 36 meV the length √(ħ/2mω) is 10.7 Å. The polaron is bound by 71.7 meV, and its mass is 1.3. The bands' mixing, which is left out, would make the polaron heavier. Another valley at Γ, 0.05 eV further from the gap, is left out."]}, "run_times": {"this_property": ["r²SCAN DFPT Γ-point phonons, permittivity and Born charges with their ground state (14 atoms, 45 k-points, further k-points of its own for the field's response): 3.8 min on 4 vCPUs (Intel Xeon Platinum 8375C).", "r²SCAN single point with band energies, 2 runs (14 atoms, 3×3×3 k-mesh, bands at 49 k-points): 18 s each on 16 vCPUs (Intel Xeon).", "r²SCAN single point with band energies, 2 runs (14 atoms, 3×3×3 k-mesh, bands at 3 k-points): 6 to 7 s each on 4 vCPUs (Intel Xeon).", "Together these used 26 vCPU-minutes."]}}